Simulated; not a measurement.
{"formula": "NaTl3Pa2Te6", "space_group": "C2/m", "property": "band gap", "method": {"name": "HSE06, without phonons or spin–orbit coupling", "program": "dft", "known_error": "We have no test on such magnets, and in our tests on four magnetic dioxides of actinides HSE06 missed the measured gap by 0.3 eV on average."}, "notes": ["Whether the gap is direct is judged in the zone of the magnetic cell, which is twice as large as the crystal's primitive cell and folds its bands.", "Spin–orbit coupling, which is left out, splits a partly filled f shell, and may change this gap markedly.", "The remaining notes are on the crystal's structure and ground state.", "Few compounds of Pa have been made, so a missing competing phase is likelier than usual.", "A partly filled 5f shell has several states in r²SCAN, and a calculation can end in one that is up to 0.1 eV per atom above the lowest, with another gap and another ranking of the magnetic orders.", "r²SCAN+rVV10 can choose the wrong magnetic order, or give one to a crystal that really has none."], "caution": "The crystal's structure or ground state is in some doubt; see the notes after the results.", "structure": {"cell": {"a": 20.767, "b": 4.505, "c": 9.571, "beta": 108.67}, "sites": [["Na", "2a", 0, 0, 0], ["Tl", "2c", 0, 0, 0.5], ["Tl", "4i", 0.3447, 0, 0.1754], ["Pa", "4i", 0.3368, 0, 0.6805], ["Te", "4i", 0.17, 0, 0.1032], ["Te", "4i", 0.1749, 0, 0.5572], ["Te", "4i", 0.4856, 0, 0.7544]], "relaxed_in": "r²SCAN+rVV10", "starting_structure": "a calculated one from the Alexandria database"}, "values": {"band_gap_eV": 1.31, "gap_type": "indirect", "least_direct_gap_eV": 1.43, "band_gap_with_spin_orbit_eV": null}, "ground_state": {"method": "r²SCAN+rVV10", "program": "dft", "energy_above_hull_meV_per_atom": 38, "band_gap_eV": 0.61, "band_gap_with_spin_orbit_eV": 0.43, "magnetic_order": "antiferromagnetic"}, "notes_on_the_results": {"notes": ["HSE06 with spin–orbit coupling isn't set up here for magnets. The change that the coupling makes in r²SCAN+rVV10 would leave a gap of 1.13 eV, but what it does to this partly filled shell there needn't hold in HSE06.", "The remaining notes are on the crystal's structure and ground state.", "The ground state's moments on protactinium are the spins alone, without the orbital moments that spin–orbit coupling brings. The real moments on protactinium, and their order, may be quite different, or they may vanish.", "The ground state's band edges weren't searched for again with spin–orbit coupling, so its gap with that may be too wide."]}, "run_times": {"this_property": ["HSE06 single point with band energies, 2 runs (24 atoms, 8 k-points, bands at 4 k-points, spin-polarised): 29 to 96 min each on 32 vCPUs (Intel Xeon).", "PBEsol+U single point, with its SCF unconverged (24 atoms, 6 k-points, spin-polarised): 3.6 min on 4 vCPUs (Intel Xeon).", "PBEsol+U single point, 2 runs (24 atoms, 6 k-points, spin-polarised): 40 s to 19 min each on 4 vCPUs (Intel Xeon).", "PBEsol+U search for the lowest filling of the orbitals (24 atoms, 6 k-points, spin-polarised, light settings): 23 min on 4 vCPUs (Intel Xeon).", "Together these used 70 vCPU-hours."]}}